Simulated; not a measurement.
{"material": "amorphous SiO₂/largely crystalline HfO₂ with an oxide layer of 50% La and 50% Mg", "family": "dipole layers between amorphous silica and largely crystalline hafnia", "design": {"dopant": "La", "codopant": "Mg", "share": 50}, "added_cations_1e14_per_cm2": {"La": 3.63, "Mg": 3.63}, "method": "Learned potentials made this structure. NEP89 quenched the two films, and PET-MAD relaxed them, and then, with every mass set to 25 u, melted the middle of the stack at 5000 K, held it at 3200 K for 4.5 ps, cooled it to 1400 K in 9 ps and then to 100 K, and relaxed it. r²SCAN at 500 eV (PAW, Γ point, dipole correction) then relaxed it for up to 12 steps, towards 0.12 eV/Å. Atoms tagged 0 stayed where the potentials put them, and those tagged 2 moved as one body. The undoped stacks' and crystalline oxides' values were calculated beforehand in the DFT code, with the same PAW files. A threshold shift is the vacuum step of a blank, which is the same stack with a layer of HfO₂, less this stack's.", "check_against_measurements": "This method missed its check: for six elements, differences between mean shifts were 0.32 V off, where 0.25 was allowed and predicting no change gives 0.44. That supports a large change's direction, and not its size. The other quantities are unchecked.", "limits": "There is no silicon channel, gate metal or fixed charge, and the layer was put at the interface by hand. The potentials have no explicit long-range electrostatics. PET-MAD's energies favour large dipoles more than r²SCAN's do, so it probably exaggerates differences between layers. The slab's free faces can set its gap. The melt's height is fixed by an assumed volume for each oxide, which the added thickness mostly repeats.", "note": "This is one small glass. Its step scatters from glass to glass by 0.6 to 1.2 V, depending on the layer, so only the mean of many is a prediction. A state's shares are as the DFT code divides it among the atoms, and another division would give other shares.", "zero_of_the_shifts": "The blank only adds HfO₂ to HfO₂, which should shift nothing, yet its vacuum step lies 0.26 ± 0.05 V from that of the stack with no layer, for an unknown cause. So the zero of these shifts is unsure by about that much, and those from the blank were mostly more negative than the measured ones.", "threshold_shift_of_all_cells_V": {"mean": -0.512, "standard_error": 0.077, "cells": 128, "mean_from_the_stack_with_no_layer": -0.247}, "r2SCAN": {"vacuum_step_hafnia_less_silica_eV": -0.768, "slab_gap_eV": 4.26, "highest_filled_state_shares": {"O": 0.95, "Si": 0.0, "Hf": 0.04, "Mg": 0.01, "La": 0.0}, "lowest_empty_state_shares": {"O": 0.5, "Si": 0.05, "Hf": 0.2, "Mg": 0.02, "La": 0.22}, "threshold_shift_V": -0.725, "largest_force_left_eV_per_angstrom": 0.074, "dopants": {"La": {"effective_coordination_number": 5.63, "oxygen_bond_angstrom": 2.465, "share_of_its_oxygens_on_Si": 0.35, "share_of_its_oxygens_on_Hf": 0.65}, "Mg": {"effective_coordination_number": 4.49, "oxygen_bond_angstrom": 2.011, "share_of_its_oxygens_on_Si": 0.44, "share_of_its_oxygens_on_Hf": 0.56}}, "Si_O_Si_bridges": 41, "oxygens_on_one_Si": 14, "O_O_bonds": 0}, "HSE06_on_that_structure": {"vacuum_step_hafnia_less_silica_eV": -0.818, "slab_gap_eV": 5.349}, "structure_from_the_learned_potentials": {"cell_angstrom": [10.5, 10.5, 29.0], "elements": "O Si Si O O Si Si O O Si O O Si O O O O O Si O O O O O O O O O Si O O Si O O O Si Si O O O Si O O O Si O O Si O O Si Si Si O Si O O O O Si O O Si Si Si O Si Si O O O O Hf Hf O Hf Hf O O O Hf Hf O O O O O O O O O O Hf O O O Hf Hf Hf O O O O O O Hf O Hf O O O O O O O O O Hf Hf Hf O O O Hf O O O Hf O O Hf Hf Hf O O Hf O O Hf O O Hf O Hf Mg La O La Mg Mg La O O O O O Mg O O O La O", "tags": "100010111110100100110000101010101110111100001000010111000110101000100110121112112212122212122221121221112221121211222221211111121211212222111122111111111111111111", "positions_angstrom": [[0.104, 0.03, 10.235], [2.773, 7.508, 6.274], [5.548, 6.995, 7.078], [3.584, 1.217, 8.019], [2.665, 2.314, 10.302], [3.217, 6.475, 8.784], [4.781, 4.224, 16.127], [0.666, 3.78, 10.99], [4.979, 8.377, 11.911], [3.802, 9.419, 11.767], [7.707, 2.634, 9.377], [2.497, 7.604, 7.873], [1.901, 2.935, 11.598], [8.548, 8.969, 6.116], [0.393, 4.509, 6.852], [8.113, 9.112, 12.171], [6.854, 7.806, 7.59], [10.115, 5.268, 9.215], [3.779, 1.339, 9.652], [5.454, 0.216, 15.211], [9.142, 8.653, 8.686], [6.147, 5.694, 6.316], [2.276, 0.732, 5.886], [8.913, 0.657, 7.653], [4.255, 8.518, 15.016], [10.33, 0.14, 5.508], [1.185, 1.61, 12.29], [8.212, 4.478, 7.559], [0.072, 0.498, 11.808], [4.796, 1.503, 5.736], [4.871, 4.59, 17.702], [2.027, 4.667, 6.806], [2.91, 6.582, 10.358], [9.08, 1.114, 11.976], [5.178, 2.089, 10.011], [0.05, 9.358, 9.106], [6.193, 3.266, 9.585], [3.731, 10.375, 10.422], [6.636, 0.782, 12.578], [2.699, 0.075, 15.434], [6.69, 4.342, 7.017], [7.545, 0.778, 5.392], [4.416, 7.71, 6.121], [2.776, 3.269, 6.396], [7.804, 0.116, 11.654], [5.593, 3.934, 8.159], [2.401, 5.958, 5.838], [9.656, 5.201, 7.668], [9.346, 6.672, 7.057], [7.28, 3.621, 13.331], [8.824, 0.057, 6.121], [7.353, 4.697, 12.085], [1.653, 7.446, 10.939], [0.843, 8.144, 9.788], [1.202, 10.078, 6.214], [2.55, 5.073, 8.294], [4.798, 6.534, 8.438], [0.583, 6.37, 11.597], [6.378, 4.308, 10.826], [6.364, 1.635, 6.149], [8.88, 4.918, 11.562], [6.475, 1.238, 7.732], [10.287, 5.088, 10.812], [3.366, 1.736, 6.503], [7.773, 1.135, 8.715], [0.888, 9.844, 7.804], [4.012, 10.107, 14.646], [8.456, 7.984, 7.382], [6.737, 3.186, 5.904], [6.929, 6.088, 12.781], [7.592, 0.156, 10.007], [1.851, 8.677, 5.62], [4.37, 3.591, 19.507], [4.531, 2.188, 23.182], [3.212, 4.16, 15.568], [8.253, 3.417, 19.426], [1.108, 8.7, 19.44], [2.78, 1.04, 23.606], [4.547, 9.996, 17.746], [2.825, 7.727, 18.833], [2.778, 10.105, 22.079], [6.283, 10.104, 22.077], [1.704, 6.8, 14.631], [4.53, 3.441, 21.6], [7.141, 7.909, 14.769], [6.283, 8.731, 23.547], [9.781, 8.73, 23.558], [8.041, 8.693, 21.595], [7.516, 1.838, 18.411], [2.778, 6.292, 23.607], [9.874, 4.672, 19.965], [4.531, 0.716, 21.791], [9.778, 4.85, 22.083], [8.03, 5.969, 21.787], [6.281, 1.039, 23.605], [0.321, 1.96, 15.479], [7.737, 8.702, 19.474], [4.53, 7.438, 23.179], [4.626, 8.507, 19.369], [1.022, 8.692, 21.595], [8.033, 3.443, 21.598], [6.272, 4.36, 19.943], [8.085, 7.286, 18.106], [4.718, 1.976, 18.338], [1.029, 0.72, 21.79], [2.777, 4.852, 22.085], [4.529, 5.966, 21.792], [1.072, 3.478, 19.43], [6.209, 7.351, 19.9], [6.282, 3.48, 23.553], [5.527, 2.775, 15.784], [8.032, 0.719, 21.787], [8.016, 4.675, 17.916], [2.894, 9.923, 20.013], [1.029, 3.441, 21.603], [2.776, 8.732, 23.547], [6.28, 6.291, 23.606], [8.032, 2.186, 23.18], [6.28, 4.853, 22.082], [6.022, 8.639, 16.225], [4.531, 8.691, 21.595], [2.753, 4.724, 19.894], [6.208, 9.929, 19.953], [6.155, 1.094, 17.24], [0.346, 7.446, 18.052], [10.0, 2.243, 19.052], [5.304, 7.436, 17.536], [8.032, 7.438, 23.178], [7.794, 1.345, 15.692], [9.776, 3.478, 23.557], [1.403, 3.429, 16.144], [6.705, 1.906, 14.222], [1.027, 7.439, 23.18], [1.322, 10.141, 18.016], [9.777, 6.287, 23.607], [9.78, 10.1, 22.08], [9.78, 1.035, 23.608], [1.028, 5.967, 21.791], [2.996, 0.793, 18.512], [2.726, 2.172, 19.944], [3.771, 10.419, 13.074], [9.494, 6.02, 17.453], [2.78, 3.481, 23.558], [1.029, 2.186, 23.185], [0.97, 0.365, 14.524], [2.127, 8.206, 16.446], [5.397, 5.376, 15.17], [9.817, 7.972, 14.012], [6.631, 8.024, 12.755], [6.409, 5.931, 18.485], [9.607, 0.626, 17.291], [0.06, 9.347, 15.58], [9.659, 9.553, 19.763], [9.125, 6.102, 15.521], [1.99, 2.428, 17.654], [0.55, 4.567, 17.498], [7.254, 5.884, 14.76], [2.711, 3.855, 12.633], [0.305, 9.872, 12.931], [2.399, 8.48, 11.933], [3.404, 5.847, 13.615], [7.267, 9.791, 17.427]]}, "structure_after_r2SCAN": {"cell_angstrom": [10.5, 10.5, 29.0], "elements": "O Si Si O O Si Si O O Si O O Si O O O O O Si O O O O O O O O O Si O O Si O O O Si Si O O O Si O O O Si O O Si O O Si Si Si O Si O O O O Si O O Si Si Si O Si Si O O O O Hf Hf O Hf Hf O O O Hf Hf O O O O O O O O O O Hf O O O Hf Hf Hf O O O O O O Hf O Hf O O O O O O O O O Hf Hf Hf O O O Hf O O O Hf O O Hf Hf Hf O O Hf O O Hf O O Hf O Hf Mg La O La Mg Mg La O O O O O Mg O O O La O", "tags": "100010111110100100110000101010101110111100001000010111000110101000100110121112112212122212122221121221112221121211222221211111121211212222111122111111111111111111", "positions_angstrom": [[0.07, 0.085, 10.148], [2.773, 7.508, 6.274], [5.548, 6.995, 7.078], [3.584, 1.217, 8.019], [2.59, 2.264, 10.241], [3.217, 6.475, 8.784], [4.446, 4.237, 15.829], [0.58, 3.708, 10.936], [4.874, 8.378, 11.75], [3.698, 9.414, 11.646], [7.686, 2.621, 9.387], [2.497, 7.604, 7.873], [1.838, 2.893, 11.529], [8.548, 8.969, 6.116], [0.393, 4.509, 6.852], [8.003, 9.119, 12.113], [6.854, 7.806, 7.59], [10.115, 5.268, 9.215], [3.737, 1.317, 9.63], [5.211, 0.221, 15.008], [9.142, 8.653, 8.686], [6.147, 5.694, 6.316], [2.276, 0.732, 5.886], [8.913, 0.657, 7.653], [3.946, 8.566, 14.746], [10.33, 0.14, 5.508], [1.101, 1.598, 12.247], [8.212, 4.478, 7.559], [-0.008, 0.504, 11.723], [4.796, 1.503, 5.736], [4.478, 4.669, 17.38], [2.027, 4.667, 6.806], [2.87, 6.562, 10.35], [8.999, 1.112, 11.897], [5.132, 2.065, 10.008], [0.05, 9.358, 9.106], [6.155, 3.23, 9.566], [3.629, 10.316, 10.279], [6.51, 0.8, 12.431], [2.448, 0.174, 15.214], [6.69, 4.342, 7.017], [7.545, 0.778, 5.392], [4.416, 7.71, 6.121], [2.776, 3.269, 6.396], [7.717, 0.121, 11.594], [5.593, 3.934, 8.159], [2.401, 5.958, 5.838], [9.656, 5.201, 7.668], [9.346, 6.672, 7.057], [7.144, 3.665, 13.254], [8.824, 0.057, 6.121], [7.291, 4.707, 12.0], [1.596, 7.412, 10.918], [0.806, 8.128, 9.778], [1.202, 10.078, 6.214], [2.55, 5.073, 8.294], [4.798, 6.534, 8.438], [0.553, 6.314, 11.564], [6.315, 4.318, 10.754], [6.364, 1.635, 6.149], [8.834, 4.87, 11.519], [6.475, 1.238, 7.732], [10.246, 5.039, 10.797], [3.366, 1.736, 6.503], [7.773, 1.135, 8.715], [0.888, 9.844, 7.804], [3.753, 10.172, 14.442], [8.456, 7.984, 7.382], [6.737, 3.186, 5.904], [6.895, 6.126, 12.619], [7.544, 0.118, 9.95], [1.851, 8.677, 5.62], [3.962, 3.697, 19.16], [4.119, 2.334, 22.811], [2.898, 4.194, 15.267], [7.843, 3.518, 19.077], [0.698, 8.824, 19.11], [2.368, 1.186, 23.235], [4.152, 10.06, 17.44], [2.42, 7.819, 18.538], [2.366, 10.252, 21.708], [5.872, 10.25, 21.706], [1.439, 6.781, 14.47], [4.119, 3.587, 21.229], [6.866, 7.886, 14.582], [5.871, 8.877, 23.176], [9.369, 8.876, 23.187], [7.63, 8.839, 21.224], [7.142, 1.881, 18.178], [2.367, 6.438, 23.236], [9.45, 4.847, 19.551], [4.119, 0.863, 21.42], [9.366, 4.996, 21.712], [7.618, 6.115, 21.416], [5.87, 1.185, 23.234], [-0.013, 2.043, 15.194], [7.336, 8.799, 19.114], [4.118, 7.585, 22.808], [4.219, 8.608, 19.054], [0.611, 8.839, 21.224], [7.621, 3.589, 21.227], [5.874, 4.487, 19.59], [7.665, 7.325, 17.783], [4.354, 2.046, 18.071], [0.618, 0.866, 21.419], [2.365, 4.998, 21.714], [4.117, 6.112, 21.421], [0.693, 3.6, 19.057], [5.81, 7.468, 19.579], [5.87, 3.627, 23.182], [5.186, 2.782, 15.552], [7.621, 0.866, 21.416], [7.593, 4.709, 17.522], [2.496, 10.042, 19.659], [0.618, 3.588, 21.232], [2.364, 8.878, 23.176], [5.869, 6.437, 23.235], [7.621, 2.333, 22.81], [5.869, 4.999, 21.711], [5.717, 8.656, 15.955], [4.12, 8.837, 21.224], [2.355, 4.847, 19.53], [5.808, 10.055, 19.573], [5.784, 1.106, 17.041], [-0.052, 7.535, 17.778], [9.619, 2.377, 18.731], [4.869, 7.498, 17.229], [7.62, 7.585, 22.807], [7.504, 1.396, 15.497], [9.364, 3.625, 23.186], [1.038, 3.552, 15.788], [6.435, 1.955, 14.054], [0.615, 7.586, 22.809], [0.951, 10.238, 17.68], [9.366, 6.433, 23.237], [9.369, 10.247, 21.71], [9.368, 1.182, 23.237], [0.616, 6.113, 21.421], [2.61, 0.905, 18.157], [2.31, 2.281, 19.592], [3.638, 10.5, 12.865], [9.14, 6.056, 17.251], [2.368, 3.628, 23.187], [0.618, 2.332, 22.814], [0.697, 0.41, 14.374], [1.862, 8.245, 16.219], [5.128, 5.367, 14.88], [9.568, 7.97, 13.849], [6.496, 8.013, 12.585], [6.007, 6.023, 18.16], [9.254, 0.693, 17.041], [-0.242, 9.403, 15.368], [9.254, 9.684, 19.385], [8.885, 6.108, 15.303], [1.657, 2.554, 17.289], [0.215, 4.654, 17.185], [7.026, 5.844, 14.605], [2.679, 3.848, 12.484], [0.212, 9.824, 12.768], [2.331, 8.445, 11.906], [3.185, 5.938, 13.408], [6.926, 9.817, 17.169]]}, "run_times": ["melt and quench of 2 cells with the learned potential PET-MAD, 64 runs (162 atoms): 2,331 to 4,431 s each on 4 vCPUs (AMD EPYC, Intel Xeon).", "r²SCAN relaxation, 128 runs (162 atoms): 132 to 919 s each on 16 vCPUs (AMD EPYC, Intel Xeon).", "HSE06 single point, 4 runs (162 atoms): 407 to 680 s each on 16 vCPUs (AMD EPYC, Intel Xeon)."]}